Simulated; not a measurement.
{"formula": "Ba2LaRuO6", "space_group": "R-3", "property": "surface energy and band edges", "of": {"face": "(1 0 -1 1)", "termination": "half a plane of La, with O at 1.14 Å beneath it as cut"}, "method": {"name": "r²SCAN on a slab", "program": "dft"}, "notes": ["The cut leaves half of one plane on each side, and a face that ends in a whole plane can have very different values.", "The cut breaks 19.0 Ba–O (2.78 to 3.32 Å) and 9.5 La–O (2.36 Å) bonds per nm², for the two new faces together.", "The slab is bare and stoichiometric. A learned potential (PET-OMat) chose its cut and starting positions, from which r²SCAN relaxed it.", "The remaining notes are on the crystal's structure and ground state.", "A measured crystal that otherwise matches it is reported with a distortion to a lower symmetry, which the calculated one lacks.", "r²SCAN can choose the wrong magnetic order, or give one to a crystal that really has none."], "caution": "Some of these results are doubtful; see the notes after them.", "structure": {"cell": {"a": 6.085, "c": 14.678}, "sites": [["Ba", "6c", 0, 0, 0.2519], ["La", "3a", 0, 0, 0], ["Ru", "3b", 0, 0, 0.5], ["O", "18f", 0.0334, 0.4721, 0.2434]], "relaxed_in": "r²SCAN", "starting_structure": "a calculated one from the Materials Project", "slab": {"atoms": 60, "thickness_A": 14.9, "surface_cell": {"a": 6.09, "b": 10.4, "gamma": 90.0}}}, "values": {"surface_energy_J_per_m2": null, "ionisation_energy_eV": null, "electron_affinity_eV": null}, "ground_state": {"method": "r²SCAN", "program": "dft", "energy_above_hull_meV_per_atom": 0, "magnetic_order": "antiferromagnetic"}, "notes_on_the_results": {"notes": ["More than 3.5 Å below the face, neighbouring atoms move 0.5 Å against each other as the slab relaxes, so it may no longer be a piece of this crystal. So its figures are unreliable, and none is given as a value.", "The remaining notes are on the crystal's structure and ground state.", "Without a U, the gap in r²SCAN of a compound with moments on an open d shell can be several times too narrow.", "The ground state leaves out spin–orbit coupling, which is strong on Ru, and can change or remove the moments, and with them the order and any gap."], "on_the_method": {"known_error": "None applies, since it gives no value."}}, "run_times": {"this_property": ["The learned potential PET-OMat, first guess at the structure, which DFT may not use (20 atoms): 10 s on 4 vCPUs (AMD EPYC).", "The learned potential PET-OMat, screening and relaxations of candidate slabs, 4 runs: from 2.0 min (at most 96 atoms, 1 face) to 5.7 min (at most 200 atoms, 3 faces) on 16 vCPUs (AMD EPYC), summing to 16 min.", "r²SCAN single point, 12 runs (spin-polarised): from 13 s (20 atoms, 48 k-points) to 5.2 min (60 atoms, 25 k-points, cell with vacuum) on 16 vCPUs (Intel Xeon), summing to 18 min.", "r²SCAN relaxation in a fixed cell, 5 runs (spin-polarised, cell with vacuum): from 73 s (40 atoms, 6 k-points, 8 steps) to 5.3 min (60 atoms, 16 k-points, 8 steps) on 16 vCPUs (Intel Xeon), summing to 14 min.", "r²SCAN single point with band energies, 3 runs (spin-polarised): from 9 s (20 atoms, 24 k-points, bands at 1 k-point) to 6.9 min (60 atoms, 25 k-points, bands at 20 k-points, cell with vacuum) on 16 vCPUs (Intel Xeon), summing to 12 min.", "HSE06 single point with band energies (20 atoms, 24 k-points, bands at 4 k-points, spin-polarised): 50 s on 16 vCPUs (AMD EPYC).", "HSE06 single point, 2 runs (40 atoms, spin-polarised, cell with vacuum): 2.5 min (4 k-points) and 4.2 min (9 k-points) on 16 vCPUs (Intel Xeon).", "Together these used 18 vCPU-hours.", "These runs were for 3 cuts of its faces together."]}}